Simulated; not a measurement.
{"formula": "GeTeSe", "space_group": "C2/m", "property": "optical response and colour of a metal", "method": {"name": "r²SCAN+rVV10", "program": "dft", "known_error": "In our tests on 21 metals, its reflectance near 633 nm missed the measured one by 4 percentage points in the median, but by 19 to 28 in copper, TiN and AuAl₂, and in an earlier test by 38 in VN."}, "notes": ["The spectrum is that of independent particles, without local fields or spin–orbit coupling. The free electrons' damping isn't calculated, but taken as 0.1 eV. The transitions between bands are smeared by 0.1 eV, and their lifetimes, which would smooth peaks and dips, are left out.", "A reflectance is a flat surface's at normal incidence, and the colour is that of its mirror reflection in daylight. They and ε are means over polarisations. The film is free-standing and has that mean ε, and the sunlight is AM1.5G. The sphere is far smaller than the wavelength, and a value for a range is a mean over photon energy.", "Local fields would change ε most for light polarised perpendicular to its chains.", "The lowest plasmon is taken as the first energy at which ε₁ rises through zero with an ε₂ under 2, or under 5 if that zero is sharp. The strongest peak of energy loss can lie far higher."], "structure": {"cell": {"a": 14.567, "b": 3.702, "c": 6.465, "beta": 93.72}, "sites": [["Ge", "4i", 0.1024, 0, 0.1345], ["Te", "4i", 0.0636, 0, 0.7324], ["Se", "4i", 0.3047, 0, 0.737]], "relaxed_in": "r²SCAN+rVV10", "starting_structure": "a calculated one from the Alexandria database"}, "values": {"unscreened_plasma_energy_of_free_electrons_eV": 2.66, "least_unscreened_plasma_energy_over_polarisations_eV": 1.75, "polarisation_of_plasmon_and_onset": "in the direction in which the crystal conducts best", "lowest_plasmon_eV": 1.25, "interband_onset_eV": null, "width_of_clear_window_above_plasmon_eV": 0.0, "reflectance_percent": {"450 nm": 33, "550 nm": 32, "633 nm": 31, "650 nm": 31}, "permittivity_at_633_nm": {"ε1": 10, "ε2": 6.5}, "interband_ε2": {"0.5 eV": 2.4, "0.75 eV": 1.6, "1 eV": 3.3, "1.25 eV": 2.5, "1.5 eV": 2.5, "2 eV": 6.5, "3 eV": 8.1, "5 eV": 9.1}, "colour_CIELAB": {"L*": 63, "a*": -1, "b*": -2, "C*": 2}, "sunlight_absorbed_by_an_opaque_piece_percent": 67, "daylight_through_a_10_nm_film_percent": 46, "width_of_hyperbolic_range_eV": 0.47, "absorption_of_a_small_sphere_in_water_um2_per_um3": {"400 to 700 nm": 8.3, "700 to 1350 nm": 7.3}, "mean_interband_ε2_from_800_to_2500_nm": 2.4}, "ground_state": {"method": "r²SCAN+rVV10", "program": "dft", "energy_above_hull_meV_per_atom": 59, "magnetic_order": "none"}, "notes_on_the_results": {"notes": ["The free electrons' plasma energy is 2.66 eV (3.4 along b, 2.6 nearly perpendicular to the ab plane and 1.7 at 9° from a). The plasmon is given for light polarised in the direction in which the crystal conducts best. With the transitions between bands, the lowest plasmon lies at 1.25 eV, where that polarisation's ε₁ rises through zero and ε₂, with the free electrons' part, is 1.6.", "Up to 8 eV, the mean ε₂ of the transitions between bands has local peaks of 3.6 at 1.1 eV and 12 at 4.2 eV. For light polarised in the direction in which the crystal conducts best, the ε₂ of the transitions between bands is already over 1 at 0.3 eV, the lowest energy that is looked at, so no onset is given. But it falls under 1 higher up. Counting only energies below 5 eV, it stays there longest from 1.37 eV, and that stretch ends at 1.88 eV. It is over 1 at the plasmon, so no clear window, in which it would stay under 1, opens there.", "At 633 nm, by axis, ε is 5.7 + 1.3i along b, 7.7 + 9.7i at 30° from c and 17 + 8.4i at 34° from a. Depending on the polarisation, the reflectance runs from 18 to 40%, a contrast of 22 points.", "Between 0.5 and 5 eV, a small sphere of it in water absorbs with its most prominent peak at 1.05 eV, where its cross-section for each volume is 20 μm² per μm³ and ε is −3.2 + 2.0i for the polarisation that absorbs most. By 5 eV that cross-section has risen further, to 36. The sphere's plasmon needs ε₁ near −3.5 and a small ε₂.", "From 0.65 eV to 1.12 eV the crystal is hyperbolic: ε₁ is negative for one polarisation and positive for another, and in both larger in size than ε₂. The loss matters least at 0.89 eV, where ε is −7.6 + 2.6i along b and 7.0 + 2.3i at 10° from a. Its lower end is set by the positive ε₁, and just beyond it ε is 3.9 + 4.0i at 7° from a. Its upper end is set by the negative ε₁, and just beyond it ε is −1.7 + 1.9i along b."]}, "run_times": {"this_property": ["r²SCAN+rVV10 single point with independent-particle optics (6 atoms, 360 k-points, 48 empty bands): 59 min on 4 vCPUs (AMD EPYC)."]}}